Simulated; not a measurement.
{"formula": "NdPO4", "space_group": "P6_222", "property": "Raman spectrum", "method": {"name": "harmonic modes at Γ, from force constants, Born charges and Raman tensors by perturbation theory in r²SCAN, with Placzek's formula for a powder's areas at 532 nm and 300 K, off resonance", "program": "Our DFT code, with our own scripts for the modes, their symmetries and their areas", "known_error": "In our tests on 40 insulators, half of 110 measured Raman lines were met within 1.4%, and nine in ten within 7%; the line of largest area was the one that is measured strongest in 8 of 10 crystals (whose spectra we took from memory), and no efficiency was set against a measured one."}, "notes": ["Strongest means of largest area. Widths aren't calculated, and a narrow line may stand taller.", "Only a few kinds of bond are examined in naming a mode's motion, so it may also stretch others.", "Our tests of these vibrations against measurement had no crystal with a partly filled 4f shell in the core.", "Stability away from Γ wasn't calculated.", "The remaining notes are on the crystal's structure and ground state.", "A real form can lie above another if it is made at high pressure or temperature. DFT can also misrank two forms, as r²SCAN puts rutile above anatase, and hcp Co above bcc.", "Nd is calculated as trivalent, with its 4f electrons held in the core, so their moment and levels are left out. Its PAW file is pslibrary's, regenerated with an added f projector that was set by agreement with VASP.", "The gap in r²SCAN is usually too narrow, but the 4f levels that are left out, above all Pr's and Tb's, can really lie inside a wide gap, and make the real one narrower still."], "caution": "Some of these results are doubtful; see the notes after them.", "values": {"lines_allowed_by_symmetry": 20, "strongest_line_cm-1": 993, "strongest_line_percent_of_area": 26, "strongest_line_efficiency_1e-9_per_cm_per_sr": 42, "total_efficiency_1e-9_per_cm_per_sr": 160, "lines": [{"frequency_cm-1": 114, "symmetry": "E2", "area_percent_of_strongest": "<1", "kinetic_energy_and_motion": "Nd 86%"}, {"frequency_cm-1": 126, "symmetry": "E1", "area_percent_of_strongest": 8, "kinetic_energy_and_motion": "Nd 84%"}, {"frequency_cm-1": 158, "symmetry": "E1", "area_percent_of_strongest": 5, "kinetic_energy_and_motion": "O 53%, Nd 25%, P 22%; shifts PO₄ groups"}, {"frequency_cm-1": 193, "symmetry": "E1", "area_percent_of_strongest": 17, "kinetic_energy_and_motion": "O 97%; turns PO₄ groups"}, {"frequency_cm-1": 195, "symmetry": "E2", "area_percent_of_strongest": 7, "kinetic_energy_and_motion": "O 94%; turns PO₄ groups"}, {"frequency_cm-1": 229, "symmetry": "E1", "area_percent_of_strongest": 51, "kinetic_energy_and_motion": "O 72%, P 15%; stretches Nd–O"}, {"frequency_cm-1": 241, "symmetry": "E2", "area_percent_of_strongest": 1, "kinetic_energy_and_motion": "O 71%, P 20%; shifts PO₄ groups"}, {"frequency_cm-1": 257, "symmetry": "E1", "area_percent_of_strongest": 6, "kinetic_energy_and_motion": "O 74%, Nd 15%; stretches Nd–O"}, {"frequency_cm-1": 370, "symmetry": "E2", "area_percent_of_strongest": 4, "kinetic_energy_and_motion": "O 100%; bends PO₄ groups"}, {"frequency_cm-1": 415, "symmetry": "A1", "area_percent_of_strongest": 12, "kinetic_energy_and_motion": "O 100%; bends PO₄ groups"}, {"frequency_cm-1": 466, "symmetry": "A1", "area_percent_of_strongest": 64, "kinetic_energy_and_motion": "O 100%; bends PO₄ groups"}, {"frequency_cm-1": 504, "symmetry": "E2", "area_percent_of_strongest": 14, "kinetic_energy_and_motion": "O 100%; bends PO₄ groups"}, {"frequency_cm-1": 521, "symmetry": "E1", "area_percent_of_strongest": "<1", "kinetic_energy_and_motion": "O 74%, P 26%; bends PO₄ groups"}, {"frequency_cm-1": 578, "symmetry": "E1", "area_percent_of_strongest": 6, "kinetic_energy_and_motion": "O 75%, P 24%; bends PO₄ groups"}, {"frequency_cm-1": 631, "symmetry": "E2", "area_percent_of_strongest": 3, "kinetic_energy_and_motion": "O 69%, P 31%; bends PO₄ groups"}, {"frequency_cm-1": 979, "symmetry": "E2", "area_percent_of_strongest": 9, "kinetic_energy_and_motion": "O 100%; stretches P–O symmetrically"}, {"frequency_cm-1": 993, "symmetry": "A1", "area_percent_of_strongest": 100, "kinetic_energy_and_motion": "O 100%; stretches P–O symmetrically"}, {"frequency_cm-1": 1003, "symmetry": "E1", "area_percent_of_strongest": "<1", "kinetic_energy_and_motion": "O 58%, P 42%; stretches P–O antisymmetrically"}, {"frequency_cm-1": 1050, "symmetry": "E1", "area_percent_of_strongest": "<1", "kinetic_energy_and_motion": "O 60%, P 40%; stretches P–O antisymmetrically"}, {"frequency_cm-1": 1105, "symmetry": "E2", "area_percent_of_strongest": 70, "kinetic_energy_and_motion": "O 59%, P 41%; stretches P–O antisymmetrically"}], "optical_modes_by_where_symmetry_allows_them": {"Raman": "3A1 + 8E2", "infrared": "4A2", "Raman and infrared": "9E1", "neither Raman nor infrared": "5B1 + 5B2"}, "mean_electronic_permittivity": 2.77}, "structure": {"cell": {"a": 7.13, "c": 6.357}, "sites": [["Nd", "3c", 0.5, 0, 0], ["P", "3d", 0.5, 0, 0.5], ["O", "12k", 0.137, 0.4464, 0.3152]], "relaxed_in": "r²SCAN", "starting_structure": "a calculated one from the Materials Project"}, "ground_state": {"method": "r²SCAN", "program": "our DFT code", "energy_above_hull_meV_per_atom": 35, "magnetic_order_without_4f_moments": "none"}, "notes_on_the_results": {"notes": ["The line at 1105 cm⁻¹ is 70% as strong as the strongest, so the calculation's error could make them change places.", "In the vibration at 993 cm⁻¹, with the largest move of an atom taken as 0.1 Å, the first-order changes of length include +0.10 Å for P–O (1.54 Å long) and −0.08 to −0.01 Å for Nd–O (2.42 to 2.54 Å long, and changing most at 2.42).", "Polar modes are given at their transverse frequencies, with only the Raman area that is scattered within about 15 cm⁻¹ of those. Their longitudinal and oblique waves scatter at other frequencies, up to 1156 cm⁻¹, and are left out of the lines, the total and the shares.", "The remaining notes are on the crystal's structure and ground state.", "The crystal lies 35 meV per atom above another structure of this formula, a measured one (COD 9001650) in space group P2_1/c."]}, "run_times": {"this_property": ["Our DFT code, r²SCAN DFPT Γ-point phonons, permittivity and Born charges with their ground state (18 atoms, 4×4×4 k-mesh): 3.4 min on 16 vCPUs (AMD EPYC).", "Our DFT code, r²SCAN DFPT Raman tensors and χ⁽²⁾ with their ground state (18 atoms, 3×3×3 k-mesh, 4×4×4 k-mesh for the field's response in a reduced basis): 9.3 min on 16 vCPUs (Intel Xeon).", "Together these used 3.4 vCPU-hours."]}}